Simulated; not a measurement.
{"formula": "CaRhAl4Si2", "space_group": "P4/mmm", "property": "relaxed structure and formation energy", "method": {"name": "r²SCAN", "program": "dft", "known_error": "On alloys and other crystals with few anions or none in our tests, it missed measured formation enthalpies by 0.05 eV per atom and volumes by 1.5% on average. Its competing phases and elements may have used one too. Put on one zero, their energies agreed within 0.13 meV per atom in nine of ten, but about one magnetic run in fifty ended in another state."}, "notes": ["A learned potential took the relaxation's first steps, and DFT finished it. No distortion of lower symmetry was looked for, except any that an order of spins or orbitals brings, so the crystal may be unstable against one.", "The hull is built from a list of measured and predicted phases of these elements, in the same method. Most of those were relaxed by a learned potential and then loosely by DFT, which in a few left the potential's cell as it was.", "In our tests the cohesive energies of 22 transition metals missed by 0.4 eV per atom on average, and a compound carries its elements' errors in proportion.", "The states at the Fermi level are averaged over about 0.1 eV.", "The formation energy is relative to fcc Ca, fcc Rh, fcc Al and diamond Si.", "Our list of phases has no other structure of this formula, so none was compared."], "structure": {"cell": {"a": 4.122, "c": 8.369}, "sites": [["Ca", "1a", 0, 0, 0], ["Rh", "1b", 0, 0, 0.5], ["Al", "4i", 0, 0.5, 0.3314], ["Si", "2h", 0.5, 0.5, 0.1409]], "relaxed_in": "r²SCAN", "before_relaxation": {"source": "a calculated one, made by putting other elements into a structure from the Materials Project or the Crystallography Open Database and relaxing it with the learned potential PET-OMat", "space_group": "P4/mmm", "cell": {"a": 4.146, "c": 8.444}, "sites": [["Ca", "1a", 0, 0, 0], ["Rh", "1b", 0, 0, 0.5], ["Al", "4i", 0, 0.5, 0.3317], ["Si", "2h", 0.5, 0.5, 0.1409]]}}, "values": {"formation_energy_eV_per_atom": -0.57, "energy_above_hull_meV_per_atom": 0, "cohesive_energy_eV_per_atom": 4.47, "band_gap_eV": 0.0, "states_at_fermi_level_per_eV_per_atom": 0.16, "unenhanced_sommerfeld_coefficient_mJ_per_K2_per_mol_of_atoms": 0.39, "density_g_per_cm3": 3.59, "volume_Å3_per_atom": 17.78, "magnetic_order": "none", "dimensions_of_bonding": 3, "is_polar": false, "nearest_neighbours_Å": {"Si–Si": 2.36, "Rh–Al": 2.5, "Ca–Si": 3.14}, "neighbours": {"Ca": "8 Si at 3.14 Å and 8 Al at 3.46 Å", "Rh": "8 Al at 2.50 Å [cube]", "Al": "2 Rh at 2.50 Å, 2 Si at 2.61 Å, 5 Al (1 at 2.82 and 4 at 2.91 Å) and 2 Ca at 3.46 Å", "Si": "1 Si at 2.36 Å, 4 Al at 2.61 Å and 4 Ca at 3.14 Å"}, "lowest_mixture_of_other_formulas": [{"formula": "CaAl2Si2", "space_group": "P-3m1", "share_of_atoms": 0.469, "formation_energy_eV_per_atom": -0.356, "structure_is_from": "the Materials Project"}, {"formula": "Rh2Al5", "space_group": "P6_3/mmc", "share_of_atoms": 0.438, "formation_energy_eV_per_atom": -0.797, "structure_is_from": "the Materials Project"}, {"formula": "CaSi2", "space_group": "R-3m", "share_of_atoms": 0.094, "formation_energy_eV_per_atom": -0.431, "structure_is_from": "the Materials Project"}], "energy_above_that_mixture_meV_per_atom": -14}, "notes_on_the_results": {"notes": ["The relaxed crystal is itself among the listed phases, one built by analogy with a form of CeRhAl₄Si₂.", "No moments survive from a start with parallel spins."]}, "run_times": {"relaxation_and_ground_state": ["r²SCAN single point, 4 runs (8 atoms): from 5 s (216 k-points, light settings) to 10 s (216 k-points, spin-polarised, light settings) on 4 vCPUs (AMD EPYC), summing to 32 s.", "r²SCAN relaxation (8 atoms, 294 k-points, 7 steps): 17 s on 4 vCPUs (AMD EPYC).", "r²SCAN relaxation (8 atoms, 576 k-points, 3 steps): 7 s on 16 vCPUs (AMD EPYC).", "r²SCAN single point with band energies (8 atoms, 294 k-points, bands at 160 k-points): 11 s on 4 vCPUs (AMD EPYC).", "Together these used 5.9 vCPU-minutes."]}}